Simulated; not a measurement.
{"formula": "K2ThSeS2", "space_group": "C2/m", "property": "point defect", "of": {"defect": "F on Se's site"}, "method": {"name": "HSE06 supercell at one k-point, with the atoms held where r²SCAN+rVV10 left them after a search in PBEsol, and corrected for its size", "program": "VASP 6.6.1, with our DFT code for the band gap and the permittivities, and pydefect 0.10.1 for the correction"}, "notes": ["Charges from +1 to −1 were calculated, in a supercell of 48 atoms whose images lie 11.7 Å apart. There, at one mean-value k-point, away from Γ, VASP relaxed ten defect structures with PBEsol, and then, with r²SCAN+rVV10, the best at each charge that the defect held. A relaxation stops, often at its first step in the second functional, once it is predicted to gain under 4 meV more in the first or 8 meV in the second, and that gain is counted. One that runs out of steps may have up to 50 meV left. The size correction (after Kumagai and Oba) uses a static permittivity of 7.9 to 12.6 by axis.", "Only the nearest neighbours are listed, so longer bonds may be left out.", "The remaining notes are on the crystal's structure and ground state.", "The gap in r²SCAN+rVV10 is typically 20 to 30% too narrow, by our tests."], "caution": "Some of these results are doubtful; see the notes after them.", "values": {"host_band_gap_eV": 3.66, "stable_charges": [1, 0], "further_charges_may_be_stable": true, "transition_levels": [{"charges": "+1/0", "above_valence_band_eV": null, "below_conduction_band_eV": null}]}, "structure": {"cell": {"a": 7.461, "b": 12.997, "c": 7.827, "beta": 109.2}, "sites": [["K", "2a", 0, 0, 0], ["K", "2d", 0, 0.5, 0.5], ["K", "4g", 0, 0.3378, 0], ["Th", "4h", 0, 0.1721, 0.5], ["Se", "4i", 0.2124, 0, 0.7196], ["S", "8j", 0.2424, 0.1845, 0.291]], "relaxed_in": "r²SCAN+rVV10", "starting_structure": "a calculated one, made by putting other elements into a structure from the Materials Project or the Crystallography Open Database and relaxing it with the learned potential PET-OMat"}, "ground_state": {"method": "r²SCAN+rVV10", "program": "our DFT code", "energy_above_hull_meV_per_atom": 6, "magnetic_order": "none"}, "notes_on_the_results": {"notes": ["VASP then ran HSE06 on two of the defect's structures and on the perfect cell, with the atoms held. Those are the states that were stable in r²SCAN or might become so, and the hybrid hasn't tested any other charge. The valence-band top is the perfect cell's highest level, moved by r²SCAN's step from its k-point to the true top, and the gap of 3.7 eV is HSE06's by our DFT code. These values leave out spin–orbit coupling, which narrows the ground state's gap by 0.06 eV.", "As the Fermi level rises through the gap, the defect's charge goes from +1 to 0. (+1/0) isn't settled: at a charge of 0, the study in r²SCAN, with self-interaction taken out, traps its electron, and the hybrid binds it less than that study does, and by under 0.6 eV if at all, on a structure from that study. It isn't known whether the defect can turn negative.", "Counting from the valence-band top, the study from r²SCAN+rVV10's energies, in the same gap, has (+1/0) at 3.23 eV. That study's energy at a charge of 0 isn't plain r²SCAN's, whose self-interaction tends to spread a carrier. The trapped electron's energy is taken from its orbital, as calculated in the same structure without that carrier. Not all of that study's levels are settled.", "At a charge of +1, it has 2 Th at 2.51 Å and 2 K at 3.12 to 3.18 Å, where Se had 2 Th at 2.95 Å and 4 K at 3.10 to 3.28 Å (of which 2 K are now 3.93 Å away), and lies 0.7 Å off the site.", "With self-interaction taken out, the study in r²SCAN traps an electron 0.44 eV from the conduction-band bottom, at a charge of 0. Methods can differ by half an eV or more on such a carrier, even on one structure.", "Much of the conduction-band bottom lies on Th, whose 5f levels r²SCAN+rVV10 misplaces, so the defect's levels are less sure than usual. At a charge of −1 the extra electrons spread widely from each of the search's usual starting structures that settled in PBEsol, whose conduction band lies too low. So four distorted starting structures were relaxed again at a k-point where that band lies 0.27 eV higher. None gave a settled structure with those electrons localised in the gap. A DX centre isn't ruled out.", "These further numbers aren't settled. A state at a charge of 0 isn't counted, since a carrier is bound less than in r²SCAN with its self-interaction taken out. If it is counted, then by HSE06's own states, at +1 and 0, (+1/0) lies 0.06 eV below the conduction-band bottom.", "No starting structure put a second electron into the first one's distortion, so a state with two may lie lower than any here, which would deepen its level or add one.", "HSE06 often makes so wide a gap too narrow, by a few tenths of an eV or, in the widest, by over 2 eV, so levels may lie further from one edge or both than is given, and one just inside the true gap may be missed."], "on_the_method": {"known_error": "Twenty donors' levels were 0.13 eV from measured ones on average, but the eight deeper than 0.1 eV were 0.3 off and the worst 1.2."}}, "run_times": {"this_property": ["Our DFT code, r²SCAN single point, 2 runs (12 atoms): 9 s (3×3×3 k-mesh) and 28 s (108 k-points) on 4 vCPUs (Intel Xeon).", "Our DFT code, r²SCAN single point with band energies (12 atoms, 3×3×3 k-mesh, bands at 69 k-points): 14 s on 16 vCPUs (Intel Xeon).", "Our DFT code, r²SCAN single point with band energies, 2 runs (12 atoms): 16 s (3×3×3 k-mesh, bands at 10 k-points) and 23 s (4×4×4 k-mesh, bands at 4 k-points) on 4 vCPUs (Intel Xeon).", "Our DFT code, HSE06 single point with band energies (12 atoms, 20 k-points, bands at 1 k-point): 59 s on 16 vCPUs (Intel Xeon).", "Our DFT code, r²SCAN DFPT Γ-point phonons, permittivity and Born charges with their ground state (12 atoms, 3×3×3 k-mesh, further k-points of its own for the field's response): 19 s on 16 vCPUs (AMD EPYC).", "pydefect, finite-size charge corrections, 14 runs: 2 to 4 s each on 4 vCPUs, summing to 37 s.", "Its runs, timed or not, include those on the perfect crystal, and the semilocal search for the defect's structures."]}}